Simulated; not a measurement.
{"formula": "Cs2CoVS4", "space_group": "Fddd", "property": "refractive index and optical absorption", "method": {"name": "r²SCAN+rVV10 by independent particles, moved to HSE06's gap, without excitons, local fields, phonons or spin–orbit coupling", "program": "dft", "known_error": "We have no test on magnets, and in our tests on 54 other crystals with direct gaps over 1.2 eV, it missed the refractive index measured below the gap by 3% on average."}, "notes": ["HSE06 can open a false gap in a magnetic chalcogenide, pnictide or intermetallic compound of V, Cr, Fe, Co or Ni that is really a metal, or make a real gap far too wide: in one of our tests three times the measured one.", "The onsets share the error of HSE06's gap. In our tests on 44 magnetic insulators of 3d metals, HSE06 missed the measured gap, mostly an edge of absorption, by 0.7 eV on average, and was usually too wide.", "The remaining notes are on the crystal's structure and ground state.", "r²SCAN's large moments can open a gap in a chalcogenide or pnictide of Fe, Co or Ni that is really a metal, as FeSe is, though a real gap may also be over twice as wide.", "r²SCAN+rVV10 can choose the wrong magnetic order, or give one to a crystal that really has none."], "caution": "Some of these results are doubtful; see the notes after them.", "values": {"refractive_index_at_long_wavelengths": 2.29, "electronic_permittivity": 5.31, "refractive_index_at_589_nm": 2.31, "refractive_index_at_589_nm_by_polarisation": {"along a": 2.64, "along b": 2.16, "along c": 2.13}, "birefringence_at_long_wavelengths": 0.575, "birefringence_at_589_nm": 0.505, "abbe_number": null, "onset_of_direct_absorption_at_1_per_μm_eV": 1.65, "onset_above_band_gap_eV": 0.01, "onset_of_direct_absorption_at_10_per_μm_eV": 1.94, "direct_absorption_at_589_nm_per_μm": 5.2, "efficiency_of_an_ideal_solar_cell_0.5_μm_thick_by_direct_absorption_percent": 28.8}, "structure": {"origin_choice": 2, "cell": {"a": 5.448, "b": 13.757, "c": 24.36}, "sites": [["Cs", "16g", 0.125, 0.125, 0.4485], ["Co", "8a", 0.125, 0.125, 0.125], ["V", "8b", 0.125, 0.125, 0.625], ["S", "32h", 0.1183, 0.2855, 0.9253]], "relaxed_in": "r²SCAN+rVV10", "starting_structure": "a calculated one from the Alexandria database"}, "ground_state": {"method": "r²SCAN+rVV10", "program": "dft", "energy_above_hull_meV_per_atom": 0, "magnetic_order": "antiferromagnetic", "kind_of_order_is_decided_in_this_method": false}, "notes_on_the_results": {"notes": ["Every transition is moved up by 0.94 eV, which makes the least direct gap 1.65 eV, as in HSE06. That is also its band gap.", "The transition across r²SCAN+rVV10's least direct gap is weak: its Kane energy 2|p|²/m is 0.03 eV, as a mean over polarisations (0.00 along a, 0.00 along b and 0.08 along c). The first transition at that point whose mean Kane energy is 1 eV or more lies 1.96 eV higher.", "Some polarisation reaches 1 per μm at 1.65 eV, and at 1.76 eV all of them do, a spread of 0.11 eV. By axis, it is first reached at 1.76 eV along a, 1.70 eV along b and 1.65 eV along c.", "Up to 9 eV, the mean ε₂, smoothed by 0.1 eV, has 6 peaks, of which the lowest in energy and the most prominent are 2.4 at 1.9 eV, 3.8 at 2.4 eV, 6.4 at 4.5 eV and 5.1 at 6.3 eV.", "Light of 589 nm lies above the direct gap, so the index there is the real part of a complex one, which we haven't tested and which can change fast with the wavelength. The mean index doesn't rise from 656 nm to 486, where it is 2.62 and 2.21, so it has no Abbe number.", "The mean indices, the absorption, its onsets and the efficiency are from n and k averaged over the three principal polarisations, whose permittivities are the eigenvalues of the complex tensor. The electronic permittivity is the mean of those eigenvalues in the static limit, and so needn't be the mean index squared. At 589 nm the three polarisations have indices of 2.13, 2.16 and 2.64, and coefficients 4πk/λ of 0.82, 1.3 and 13 per μm. Where the polarisations differ much, a real film or powder can be far from their mean, depending on its grains' size and orientation.", "Sunlight (AM1.5G) offers 24.2 mA/cm² above the band gap of 1.65 eV, of which a film 500 nm thick on a mirror, with no reflection at its front, absorbs 23.2. With only the radiative loss of a perfect absorber with that gap, a film's efficiency would be 28.8%. That is as uncertain as the absorption near the edge.", "The shift exceeds the gap that it corrects, so the strength of the absorption near the edge is uncertain. Where that absorption is strong, the index is uncertain too, even at long wavelengths. In a magnet one shift for all transitions is crude, and those within an ion's own shell, which colour many such crystals, are missing.", "The order of its spins splits polarisations that the given structure makes alike, so the spread of the onsets is unsure, and the birefringence may owe something to that order.", "The remaining notes are on the crystal's structure and ground state.", "The magnetic order is undecided, since the lowest states are too close to rank with confidence.", "The gap depends on the order: in r²SCAN+rVV10 and on the same k-points, another state, with a net moment of 2.0 μB per formula unit, has a gap that is 0.09 eV narrower."]}, "run_times": {"this_property": ["HSE06 single point with band energies (32 atoms, 6 k-points, bands at 7 k-points, spin-polarised): 79 s on 32 vCPUs (AMD EPYC).", "r²SCAN+rVV10 single point with independent-particle optics (32 atoms, 60 k-points, 30-point k-mesh for the optics, 345 bands, k·p interpolation between the k-points, spin-polarised): 7.0 min on 16 vCPUs (Intel Xeon).", "r²SCAN+rVV10 single point with independent-particle optics (32 atoms, 60 k-points, 1 k-point for the optics, 90 empty bands, spin-polarised): 4.8 min on 16 vCPUs (Intel Xeon).", "Together these used 3.8 vCPU-hours."]}}